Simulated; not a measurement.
{"formula": "AgNpO2(SeO3)", "space_group": "P-1", "property": "electric field gradients and quadrupole couplings", "method": {"name": "r²SCAN+U (U = 1 eV on Np)", "program": "dft", "known_error": "In our tests on 74 crystals, none a known magnet or with a U, 83 quadrupole couplings lay typically 10% from the measured ones, but small ones can be far off, and in four salts with nearly degenerate d orbitals Fe's Mössbauer splittings were mostly 1.6 to 3 times too large."}, "notes": ["The gradients are for atoms at rest. Vzz is the tensor's principal value of largest size. A coupling is the size of eQVzz/h, for the isotope's tabulated quadrupole moment Q (Stone, IAEA, INDC(NDS)-0833, 2021). A site's number counts its element's sites in the structure's order.", "Spin–orbit coupling is left out, which can move the gradients at and beside Np. In our tests it moved some heavy elements' by next to nothing, and Bi's in Bi₂Se₃ by over half.", "The gradients are those of the magnetic state, whose order, uneven filling of the orbitals or slight distortion can give a site a gradient or an asymmetry that the structure's symmetry forbids. Where it makes a site's atoms differ, the largest is given. An NQR line leaves out the hyperfine field of that order, which would split it.", "The remaining notes are on the crystal's structure and ground state.", "The ground state's moments on neptunium are the spins alone, without the orbital moments that spin–orbit coupling brings. The real moments on neptunium, and their order, may be quite different, or they may vanish.", "With spin–orbit coupling a gap in r²SCAN+U is usually too narrow, so it needn't be nearer the real one than the gap without.", "r²SCAN+U can choose the wrong magnetic order, or give one to a crystal that really has none."], "caution": "Some of these results are doubtful; see the notes after them.", "values": {"sites": {"Ag1": {"Vzz_1e21_V_per_m2": -7.1, "asymmetry": 0.58}, "Ag2": {"Vzz_1e21_V_per_m2": 12.2, "asymmetry": 0.39}, "Np1": {"Vzz_1e21_V_per_m2": null}, "Np2": {"Vzz_1e21_V_per_m2": null}, "Se1": {"Vzz_1e21_V_per_m2": -34.1, "asymmetry": 0.06}, "Se2": {"Vzz_1e21_V_per_m2": -34.1, "asymmetry": 0.07}, "O1": {"Vzz_1e21_V_per_m2": 13.5, "asymmetry": 0.23, "Vzz_axis": "towards a neighbouring Se", "isotope": "17O", "quadrupole_coupling_size_MHz": 8.38, "highest_NQR_line_MHz": 2.49}, "O2": {"Vzz_1e21_V_per_m2": 13.7, "asymmetry": 0.13, "Vzz_axis": "towards a neighbouring Se", "isotope": "17O", "quadrupole_coupling_size_MHz": 8.51, "highest_NQR_line_MHz": 2.54}, "O3": {"Vzz_1e21_V_per_m2": 12.8, "asymmetry": 0.09, "Vzz_axis": "towards a neighbouring Se", "isotope": "17O", "quadrupole_coupling_size_MHz": 7.95, "highest_NQR_line_MHz": 2.38}, "O4": {"Vzz_1e21_V_per_m2": 13.6, "asymmetry": 0.25, "Vzz_axis": "towards a neighbouring Se", "isotope": "17O", "quadrupole_coupling_size_MHz": 8.44, "highest_NQR_line_MHz": 2.5}, "O5": {"Vzz_1e21_V_per_m2": 12.3, "asymmetry": 0.29, "Vzz_axis": "towards a neighbouring Se", "isotope": "17O", "quadrupole_coupling_size_MHz": 7.61, "highest_NQR_line_MHz": 2.25}, "O6": {"Vzz_1e21_V_per_m2": 13.8, "asymmetry": 0.24, "Vzz_axis": "towards a neighbouring Se", "isotope": "17O", "quadrupole_coupling_size_MHz": 8.52, "highest_NQR_line_MHz": 2.53}, "O7": {"Vzz_1e21_V_per_m2": 3.08, "asymmetry": 0.84, "Vzz_axis": "towards a neighbouring Np", "isotope": "17O", "quadrupole_coupling_size_MHz": 1.91, "highest_NQR_line_MHz": 0.519}, "O8": {"Vzz_1e21_V_per_m2": 3.51, "asymmetry": 0.34, "Vzz_axis": "towards a neighbouring Np", "isotope": "17O", "quadrupole_coupling_size_MHz": 2.17, "highest_NQR_line_MHz": 0.637}, "O9": {"Vzz_1e21_V_per_m2": 3.11, "asymmetry": 0.27, "Vzz_axis": "towards a neighbouring Np", "isotope": "17O", "quadrupole_coupling_size_MHz": 1.92, "highest_NQR_line_MHz": 0.569}, "O10": {"Vzz_1e21_V_per_m2": 3.59, "asymmetry": 0.08, "Vzz_axis": "towards a neighbouring Np", "isotope": "17O", "quadrupole_coupling_size_MHz": 2.22, "highest_NQR_line_MHz": 0.665}}}, "structure": {"cell": {"a": 7.157, "b": 8.39, "c": 8.369, "alpha": 89.42, "beta": 77, "gamma": 76.95}, "sites": [["Ag", "2i", 0.1089, 0.0974, 0.1024], ["Ag", "2i", 0.1893, 0.0228, 0.5038], ["Np", "2i", 0.3827, 0.2842, 0.7637], ["Np", "2i", 0.495, 0.7575, 0.7573], ["Se", "2i", 0.0921, 0.6319, 0.6169], ["Se", "2i", 0.1515, 0.7156, 0.1556], ["O", "2i", 0.0859, 0.1782, 0.7737], ["O", "2i", 0.1095, 0.5162, 0.7806], ["O", "2i", 0.1476, 0.2555, 0.3291], ["O", "2i", 0.1996, 0.7854, 0.6591], ["O", "2i", 0.2172, 0.8315, 0.9894], ["O", "2i", 0.261, 0.7905, 0.2901], ["O", "2i", 0.3606, 0.2622, 0.9898], ["O", "2i", 0.41, 0.3002, 0.5381], ["O", "2i", 0.4789, 0.9815, 0.723], ["O", "2i", 0.4952, 0.4634, 0.2176]], "relaxed_in": "r²SCAN+U (U = 1 eV on Np)", "starting_structure": "a measured one from the Crystallography Open Database"}, "ground_state": {"method": "r²SCAN+U", "program": "dft", "energy_above_hull_meV_per_atom": 0, "magnetic_order": "ferromagnetic"}, "notes_on_the_results": {"notes": ["In 10²¹ V/m², Vzz comes out as +35.6 (asymmetry 0.77) at Np1 and +34.0 (asymmetry 0.39) at Np2. That isn't given as a value, since the f shell may be partly filled, and this calculation can't be relied on for which of its orbitals are filled.", "By Löwdin's projections, O2's p orbital along the axis of Vzz holds 1.39 electrons, and the two across it 1.77 each on average; O4's p orbital along the axis of Vzz holds 1.40 electrons, and the two across it 1.77 each on average; O6's p orbital along the axis of Vzz holds 1.40 electrons, and the two across it 1.77 each on average. These counts move charge from anions to cations, so they compare only between sites with like neighbours, and to about 0.03 electron. In our tests such counts followed large changes of a gradient, but not always those of about 10%.", "Where the asymmetry is near 1, Vzz's sign and axis say little.", "The remaining notes are on the crystal's structure and ground state.", "The electrons with a U may settle in several states, and this is the lowest that a search found in this cell.", "The ground state's band edges weren't searched for again with spin–orbit coupling, so its gap with that may be too wide."]}, "run_times": {"this_property": ["r²SCAN+U single point with electric field gradients (32 atoms, 96 k-points, spin-polarised): 3.1 min on 16 vCPUs (AMD EPYC).", "r²SCAN+U single point (32 atoms, 96 k-points, spin-polarised): 3.5 min on 16 vCPUs (AMD EPYC).", "Together these used 1.7 vCPU-hours."]}}